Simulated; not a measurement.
{"formula": "CuAu2F12", "space_group": "C2/c", "property": "Mössbauer parameters", "of": {"nucleus": "197Au"}, "method": {"name": "r²SCAN", "program": "dft", "known_error": "Those of linear gold(I) were 11 to 38% too small, and those of square-planar gold(III) up to 1.9 mm/s off, most of all where the measured one is near zero. These runs use the DFT code's usual PAW data, as the ground state did."}, "notes": ["The hyperfine field rests on the calculated magnetic order, leaves out its orbital and dipolar parts, which can be as large, and isn't given as a value. It has hardly been tested at this nucleus, and may be several times off.", "Spin–orbit coupling is left out, which can move the gradients at and beside Au. In our tests it moved some heavy elements' by next to nothing, and Bi's in Bi₂Se₃ by over half.", "The gradients are those of the magnetic state, whose order, uneven filling of the orbitals or slight distortion can give a site a gradient or an asymmetry that the structure's symmetry forbids.", "The remaining notes are on the crystal's structure and ground state.", "In our tests on five chlorides and bromides, the gap in r²SCAN with a U was up to 1.5 eV too narrow. We have tested no fluoride, whose gap may be several eV too narrow.", "r²SCAN+U can choose the wrong magnetic order, or give one to a crystal that really has none.", "Where Cu is beyond divalent, the gap and the moments can be false: r²SCAN with a U gave both to LaCuO₃, whose films are paramagnetic metals (Wang et al., arXiv:2504.07369, 2025)."], "caution": "The crystal's structure or ground state is in some doubt; see the notes after the results.", "structure": {"cell": {"a": 10.306, "b": 8.396, "c": 9.828, "beta": 114.63}, "sites": [["Cu", "4e", 0, 0.1761, 0.25], ["Au", "8f", 0.2497, -0.0008, 0.6265], ["F", "8f", 0.1298, 0.159, 0.4891], ["F", "8f", 0.123, -0.0064, 0.731], ["F", "8f", 0.1338, 0.3437, 0.7398], ["F", "8f", 0.1293, 0.3362, 0.2358], ["F", "8f", 0.134, 0.1579, 0.9968], ["F", "8f", 0.1296, 0.4943, 0.4732]], "relaxed_in": "r²SCAN+U (U = 3 eV on Cu)", "starting_structure": "a guess, made by putting other elements into another crystal's structure, and relaxing or resizing it with learned potentials"}, "values": {"sites": {"Au": {"isomer_shift_mm_per_s": null, "quadrupole_splitting_mm_per_s": -1.18, "Vzz_1e21_V_per_m2": -10.9, "asymmetry": 0.39, "Vzz_axis": "towards a neighbouring F", "contact_hyperfine_field_T": null}}}, "ground_state": {"method": "r²SCAN+U", "program": "dft", "energy_above_hull_meV_per_atom": 0, "magnetic_order": "ferromagnetic", "kind_of_order_is_decided_in_this_method": false}, "notes_on_the_results": {"notes": ["The parameters are for atoms at rest. Velocities are for the γ ray of 77.3 keV. They are calculated without the U, on the structure and in the magnetic order that r²SCAN+U gave. The splitting has the sign of eQVzz, for the ground level's tabulated quadrupole moment Q of +547 mb (Stone, IAEA, INDC(NDS)-0833, 2021).", "At Au the isomer shift comes out as +0.38 mm/s.", "At Au the calculation gives a contact hyperfine field of +1.9 T, counted as positive along the crystal's net spin moment.", "By Löwdin's projections in the DFT code, Au's d orbitals hold 8.24 electrons, and dxy + dx²−y² − (dxz + dyz)/2 − dz² is −0.03, with z along the axis of Vzz. These counts move charge from anions to cations, so they compare only between sites with like neighbours, and to about 0.03 electron. A positive imbalance makes Vzz more positive, but uneven p orbitals, which aren't counted, often outweigh it.", "The isomer shift is against a source in Pt, from the density at the nucleus by a straight line that is fitted to the measured shifts of 12 sites. It misses those by nearly a fifth of their range, so the shift isn't given as a value.", "The remaining notes are on the crystal's structure and ground state.", "The magnetic order is undecided, since the lowest states are too close to rank with confidence.", "The gap depends on the order: in r²SCAN+U and on the same k-points, another state, with opposed spins and no net moment, has a gap that is 0.07 eV wider.", "The electrons with a U may settle in several states, and this is the lowest that a search found in this cell."]}, "run_times": {"this_property": ["r²SCAN single point with electric field gradients (30 atoms, 120 k-points, spin-polarised): 87 s on 16 vCPUs (Intel Xeon).", "r²SCAN single point, 3 runs (30 atoms, spin-polarised): from 29 s (30 k-points) to 1.8 min (120 k-points) on 16 vCPUs (AMD EPYC), summing to 3.6 min.", "Together these used 82 vCPU-minutes."]}}